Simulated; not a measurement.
{"formula": "SrTeSe2", "space_group": "Pm", "property": "point defect", "of": {"defect": "interstitial H"}, "method": {"name": "HSE06 supercell at one k-point, with the atoms held where r²SCAN+rVV10 left them after a search in PBEsol, and corrected for its size", "program": "VASP 6.6.1, with our DFT code for the band gap and the permittivities, and pydefect 0.10.1 for the correction", "known_error": "Hydrogen's levels were 0.09 eV from measured ones on average in eight semiconductors."}, "notes": ["Charges from +1 to −1 were calculated, in a supercell of 48 atoms whose images lie 11.5 Å apart. There, at one mean-value k-point, away from Γ, VASP relaxed 14 defect structures with PBEsol, and then, with r²SCAN+rVV10, the best at each charge that the defect held. A relaxation stops, often at its first step in the second functional, once it is predicted to gain under 4 meV more in the first or 8 meV in the second, and that gain is counted. One that runs out of steps may have up to 50 meV left. The size correction (after Kumagai and Oba) uses a static permittivity of 9 to 41 by axis.", "Only its likeliest places were calculated, so a lower one may have been missed. Only the nearest neighbours are listed, so longer bonds may be left out.", "A shallow level's depth isn't the hybrid's own, since the model takes its mass and permittivity from the study in r²SCAN.", "The remaining notes are on the crystal's structure and ground state.", "Without spin–orbit coupling, a narrow gap in r²SCAN+rVV10 of a compound of Sb, Te, Hg or Tl can be too wide as well as too narrow.", "With spin–orbit coupling a gap in r²SCAN+rVV10 is usually too narrow, so it needn't be nearer the real one than the gap without."], "caution": "Some of these results are doubtful; see the notes after them.", "structure": {"cell": {"a": 4.434, "b": 7.746, "c": 7.077, "beta": 92.34}, "sites": [["Sr", "1a", 0, 0, 0], ["Sr", "1b", 0.0126, 0.5, 0.3013], ["Te", "1a", 0.2559, 0, 0.4734], ["Te", "1b", 0.3258, 0.5, 0.8731], ["Se", "2c", -0.0094, 0.25, 0.6492], ["Se", "2c", 0.5133, 0.2546, 0.1405]], "relaxed_in": "r²SCAN+rVV10", "starting_structure": "a calculated one from the Alexandria database"}, "values": {"host_band_gap_eV": 0.94, "stable_charges": [1, 0], "transition_levels": [{"charges": "+1/0", "above_valence_band_eV": 0.94, "below_conduction_band_eV": 0.0, "kind": "shallow donor"}]}, "ground_state": {"method": "r²SCAN+rVV10", "program": "our DFT code", "energy_above_hull_meV_per_atom": 56, "magnetic_order": "none"}, "notes_on_the_results": {"notes": ["VASP then ran HSE06 on four of the defect's structures and on the perfect cell, with the atoms held. Those are the states that were stable in r²SCAN or might become so, and the hybrid hasn't tested any other charge. The valence-band top is the perfect cell's highest level, moved by r²SCAN's step from its k-point to the true top, and the gap of 0.9 eV is HSE06's by our DFT code. These values leave out spin–orbit coupling, which narrows the ground state's gap by 0.12 eV.", "As the Fermi level rises through the gap, the defect's charge goes from +1 to 0. (+1/0) is shallow: no deeper state of its electron was found, and a hydrogen-like model with a calculated band mass of 0.28 free-electron masses binds it by under 0.01 eV. No negative state was found to be stable in the gap (though the crossing (+1/−1) lies only 0.26 eV inside the conduction band).", "Counting from the valence-band top, the study from r²SCAN+rVV10's energies, in the same gap, has (+1/0) shallow, under 0.01 eV from the conduction-band bottom by a hydrogen-like model.", "At a charge of +1, it has 1 Se at 1.52 Å.", "These further numbers aren't settled. Another state at a charge of 0 isn't counted, since some of the charge is in a band. If it is counted, then by HSE06's own states, at +1, 0 and −1, (+1/0) lies 0.16 eV inside the conduction band. The energy of so spread an electron depends on the cell. At its one k-point, the perfect crystal's lowest empty level lies 0.30 eV above the conduction-band bottom, and the electron gains up to 0.09 eV by exchange with itself."]}, "run_times": {"this_property": ["Our DFT code, r²SCAN single point, 2 runs (8 atoms): 14 s (45 k-points) and 21 s (168 k-points) on 4 vCPUs (AMD EPYC).", "Our DFT code, r²SCAN single point with band energies (8 atoms, 90 k-points, bands at 176 k-points): 17 s on 16 vCPUs (AMD EPYC).", "Our DFT code, r²SCAN single point with band energies, 2 runs (8 atoms, 90 k-points): 19 s (bands at 20 k-points) and 25 s (bands at 30 k-points) on 4 vCPUs (AMD EPYC).", "Our DFT code, HSE06 single point with band energies (8 atoms, 72 k-points, bands at 4 k-points): 2.3 min on 16 vCPUs (AMD EPYC).", "Our DFT code, r²SCAN single point with band energies (8 atoms, 84 k-points, bands at 4 k-points): 17 s on 4 vCPUs (Intel Xeon).", "Our DFT code, r²SCAN DFPT Γ-point phonons, permittivity and Born charges with their ground state (8 atoms, 90 k-points, 420-point k-mesh for the density and further k-points of its own for the field's response): 90 s on 16 vCPUs (AMD EPYC).", "pydefect, finite-size charge corrections, 17 runs: 2 s each on 4 vCPUs, summing to 34 s.", "Its runs, timed or not, include those on the perfect crystal, and the semilocal search for the defect's structures."]}}